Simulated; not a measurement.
{"subject": "A step of wet etching: the Si–Ge bond of SiH(OH)₂–GeH₃, attacked in water by NH₂O⁻, with 3 further water molecules", "context": "The cluster is a free molecule that stands for one site of SiGe, with no lattice to hold it. The etchant is met in alkalis with hydroxylamine. Clusters and etchants are crossed systematically, so this needn't be a workable etch, and one step's rate isn't a film's etch rate.", "cluster_smiles": "O[SiH:1](O)[GeH3:2]", "etchant_smiles": "[O-:3]N", "numbered_atoms": "1 is the centre, 2 leaves it, and 3 or an atom like it attacks. Protons on N, O, S and halogens are free to move, so the names are of the starting forms.", "total_charge": -1, "method": {"search": "A learned potential (OrbMol-v2), with a correction for the solvent that we fitted to DFT, searched at random for the complexes, intermediates and saddles, with protons passing directly or by way of the other molecules. It kept only paths on which the named etchant breaks the named bond, though a water may bind the centre too, and which leave the cluster's other bonds whole. So an attack by another of the molecules, on another bond or on a capping group may be faster. Most of that search ran on a quicker network that we taught to copy the potential, which then refined the lowest. All structures are closed shells, so no path by way of radicals, or of the solid's own electrons and holes, was searched.", "structures_and_vibrations": "B3LYP-D4 in PySCF, in a C-PCM continuum of water with SMD's radii (but at least 2 Å for metals), then converged the lowest candidates, followed each saddle downhill to both its ends by relaxations in short steps, and gave the vibrations, by differences of its forces. Its basis is def2-SVP on H to F, and def2-TZVP on heavier atoms without the main groups' f functions, with diffuse functions on N, chalcogens and halogens. Every structure, vibration and energy here is from DFT or beyond. ", "energies": "Final energies are single points by PySCF, in the def2-TZVPD basis with density fitting, in SMD's continuum of water at 25 °C, with SMD18's radii for Br and I and at least 2 Å for each metal. Elements past Kr have def2's scalar-relativistic core potentials, and there is no other relativity, no spin–orbit coupling and no counterpoise correction. The second continuum is C-PCM, with 1.2 times the van der Waals radii (1.32 Å for H, and at least 2.4 Å for metals) and no surface tensions. The values in a vacuum are on the same structures. There most ions with two or more negative charges don't bind their last electrons, which only the basis holds in. CCSD(T) is a composite estimate of its basis limit in a vacuum, with ωB97M-V's solvation energy added: Hartree–Fock in quadruple zeta, MP2's correlation extrapolated from triple and quadruple zeta (both by PySCF), and Psi4's DLPNO-CCSD(T) less its local MP2 in triple zeta, with its normal cut-offs, but for a tight one on pairs and looser ones on triples. The bases are jun-cc-pV(n+d)Z for H, B to F and Al to Cl, cc-pwCVnZ for the d block, and aug-cc-pwCVnZ less its highest diffuse shell for the heavier p block, with core potentials from Cu on. The d block's outer cores and the heavier p block's d shells are correlated, and other cores are frozen. On 14 small reactions of ours, the local approximation was 0.014 eV (0.6% of their mean size) from canonical CCSD(T) on average, and at most 0.04 eV (3%), and bound every complex a little too weakly.", "charges_and_bond_orders": "Charges, Wiberg's bond orders (both in intrinsic atomic orbitals) and frontier levels are ωB97M-V's in SMD. Atoms are numbered by their lines in that point's own structure, and angles are in degrees.", "free_energies": "A free energy adds to each method's energy the zero-point and thermal terms of a rigid rotor and harmonic oscillator, with Grimme's free-rotor entropy for soft modes, at 1 mol/L. Each state is the lowest arrangement that was found for it, with no symmetry number or entropy of conformers, so values are for one bond. Changes of conformer and of hydrogen bonds, the moves of protons away from an intermediate's centre or within the reactants' and products' complexes, and a metal's uptake of water are all taken to be fast.", "barriers_and_rates": "The barrier is the largest rise in free energy along the path, from the separate reactants, their complex, or any intermediate that is reached before that rise's top. B3LYP-D4, with estimated thermal terms, judges which minima off the path are so reached. But where such a minimum seemed deep enough to raise the barrier, and its way in lay within about 30 kJ/mol of that top, ωB97M-V at 25 °C settles it for all methods. Every method's barrier is along the path that is lowest by ωB97M-V, which needn't be its own lowest. Rates are Eyring's, with no tunnelling or recrossing. The continuum is that of pure water at 25 °C at every temperature, which is a rough stand-in for a hot or concentrated bath, and its own entropy is counted in the energy. Bringing molecules together costs a gas's entropy here, so a barrier from the separate reactants probably grows too fast with temperature, by roughly 15 kJ/mol in 100 K, and these rates give no reliable activation energy."}, "known_errors": "These calculations missed their check against measurements, in every method. On 31 measured rates of molecules in water, ωB97M-V's barriers are 13 kJ/mol (17%) off on average, which is over a hundredfold in rate. It orders 49 of 53 clearly different pairs of molecules' rates rightly, but its differences are about as far off as the measured ones are large. Against 19 etch rates of Si, Ge and their compounds, each taken as one site's barrier, it's 27 kJ/mol (30%) off, and orders only 16 of 21 clear pairs rightly, so it doesn't predict selectivities. Its 22 activation energies are 30 kJ/mol (51%) too low on average. No molecule tested an oxidation, fluoride's attack on Si, or any bond of Si or Ge but Si–O, and nothing tested HfO₂, ZrO₂, a low-k film or any III–V compound but AlN. For bonds of Ge, ωB97M-V rightly makes SiGe slower than Si in TMAH, but with a barrier 40 kJ/mol (46%) too high. That of Ge in H₂O₂ is 57 (83%) too high, which wrongly makes it slower than Si there, though it really etches far faster. In our own tests, three new searches in place of the one, with an earlier and less thorough way of following them up, moved 102 barriers by 4 kJ/mol (6%) on average, 13 of them by over 10, and by at most 26. Converging and vibrating the structures again in a triple-zeta basis on every atom moved 21 smaller cases' barriers by 1.2 kJ/mol (1.4%) on average, and by at most 4. The forces leave out the grid's response. Adding it, on a finer grid, moved 34 structures' free energies by 0.3 kJ/mol on average (0.4% of a typical barrier), and by at most 3.", "separate_reactants": {"about": "The zero of every level is the cluster alone at 1 mol/L, and the etchant together with its waters at 1 mol/L, each in the continuum. The etchant's waters are arranged as in a further search, for forms with fewer hydrogen bonds, whose softer vibrations lower the free energy. ", "cluster": {"centre": "Si2", "centre's_charge": 1.28, "centre's_neighbours": [{"atoms": "Si2–Ge4", "group": "GeH₃, which leaves", "length_ang": 2.392, "bond_order": 0.92, "charge": 0.14}, {"atoms": "Si2–O1", "group": "OH", "length_ang": 1.658, "bond_order": 0.75, "charge": -0.91, "hydrogen_bonds_accepted": 0, "angle_from_the_leaving_atom": 110}, {"atoms": "Si2–O3", "group": "OH", "length_ang": 1.658, "bond_order": 0.75, "charge": -0.91, "hydrogen_bonds_accepted": 0, "angle_from_the_leaving_atom": 111}, {"atoms": "Si2–H6", "group": "H", "length_ang": 1.477, "bond_order": 0.89, "charge": -0.18, "angle_from_the_leaving_atom": 115}], "highest_filled_eV": -9.667, "lowest_empty_eV": 0.887}, "etchant_with_its_waters": {"molecules": "H₂NO⁻ + 3 H₂O", "highest_filled_eV": -8.154, "imaginary_modes_counted_as_real_per_cm": ["20i"]}}, "mechanism": "associative: the centre takes a new group, and the bond breaks afterwards", "lowest_path_found": [{"point": "the reactants' complex", "molecules": "GeSiH₅O₂⁻ + H₃NO + 3 H₂O", "free_energy_at_25_C_kJ_per_mol": {"ωB97M-V": -19.9, "PBE0-D3(BJ)": -24.5, "r²SCAN-D4": -25.2, "LC-ωPBE-D3(BJ)": -17.2, "ωB97M-V in C-PCM": -25.8}, "energy_without_thermal_terms_by_ωB97M-V_kJ_per_mol": -91.9, "centre": "Si2", "centre's_charge": 1.27, "centre's_neighbours": [{"atoms": "Si2–Ge4", "group": "GeH₃, which leaves", "length_ang": 2.407, "bond_order": 0.87, "charge": 0.08}, {"atoms": "Si2–O1", "group": "O", "length_ang": 1.61, "bond_order": 0.91, "charge": -1.03, "hydrogen_bonds_accepted": 3, "angle_from_the_leaving_atom": 109}, {"atoms": "Si2–O3", "group": "OH", "length_ang": 1.665, "bond_order": 0.73, "charge": -0.96, "hydrogen_bonds_accepted": 0, "angle_from_the_leaving_atom": 108}, {"atoms": "Si2–H11", "group": "H", "length_ang": 1.493, "bond_order": 0.85, "charge": -0.22, "angle_from_the_leaving_atom": 109}]}, {"point": "saddle 1", "what": "Between the two ends of its descents, Si2–O5 forms.", "unstable_mode_per_cm": "120i", "that_mode_mostly_changes": ["Si2–O5"], "free_energy_at_25_C_kJ_per_mol": {"ωB97M-V": 21.7, "PBE0-D3(BJ)": 21.5, "r²SCAN-D4": 15.7, "LC-ωPBE-D3(BJ)": 28.3, "ωB97M-V in C-PCM": 15.1}, "energy_without_thermal_terms_by_ωB97M-V_kJ_per_mol": -62.4, "centre": "Si2", "centre's_charge": 1.27, "centre's_neighbours": [{"atoms": "Si2–Ge4", "group": "GeH₃, which leaves", "length_ang": 2.395, "bond_order": 0.87, "charge": 0.11}, {"atoms": "Si2–O1", "group": "OH", "length_ang": 1.668, "bond_order": 0.74, "charge": -0.93, "hydrogen_bonds_accepted": 0, "angle_from_the_leaving_atom": 117}, {"atoms": "Si2–O3", "group": "OH", "length_ang": 1.661, "bond_order": 0.76, "charge": -0.95, "hydrogen_bonds_accepted": 0, "angle_from_the_leaving_atom": 116}, {"atoms": "Si2–O5", "group": "O(N)", "length_ang": 2.326, "bond_order": 0.2, "charge": -0.63, "hydrogen_bonds_accepted": 2, "angle_from_the_leaving_atom": 78}, {"atoms": "Si2–H11", "group": "H", "length_ang": 1.508, "bond_order": 0.81, "charge": -0.26, "angle_from_the_leaving_atom": 102}]}, {"point": "intermediate 1", "what": "an adduct", "molecules": "GeSiH₈NO₃⁻ + 3 H₂O", "free_energy_at_25_C_kJ_per_mol": {"ωB97M-V": -5.0, "PBE0-D3(BJ)": 0.5, "r²SCAN-D4": -5.1, "LC-ωPBE-D3(BJ)": 5.2, "ωB97M-V in C-PCM": -10.2}, "energy_without_thermal_terms_by_ωB97M-V_kJ_per_mol": -85.1, "centre": "Si2", "centre's_charge": 1.3, "centre's_neighbours": [{"atoms": "Si2–Ge4", "group": "GeH₃, which leaves", "length_ang": 2.426, "bond_order": 0.83, "charge": 0.08}, {"atoms": "Si2–O1", "group": "OH", "length_ang": 1.701, "bond_order": 0.68, "charge": -0.93, "hydrogen_bonds_accepted": 0, "angle_from_the_leaving_atom": 122}, {"atoms": "Si2–O3", "group": "OH", "length_ang": 1.713, "bond_order": 0.65, "charge": -0.89, "hydrogen_bonds_accepted": 1, "angle_from_the_leaving_atom": 121}, {"atoms": "Si2–O5", "group": "O(N)", "length_ang": 1.804, "bond_order": 0.49, "charge": -0.64, "hydrogen_bonds_accepted": 1, "angle_from_the_leaving_atom": 87}, {"atoms": "Si2–H11", "group": "H", "length_ang": 1.55, "bond_order": 0.74, "charge": -0.31, "angle_from_the_leaving_atom": 89}]}, {"point": "saddle 2", "what": "Between the two ends of its descents, Si2–Ge4 breaks.", "unstable_mode_per_cm": "68i", "that_mode_mostly_changes": ["Si2–Ge4"], "free_energy_at_25_C_kJ_per_mol": {"ωB97M-V": -1.6, "PBE0-D3(BJ)": 4.4, "r²SCAN-D4": -0.2, "LC-ωPBE-D3(BJ)": 16.8, "ωB97M-V in C-PCM": -10.0}, "energy_without_thermal_terms_by_ωB97M-V_kJ_per_mol": -74.7, "centre": "Si2", "centre's_charge": 1.47, "centre's_neighbours": [{"atoms": "Si2–Ge4", "group": "GeH₃, which leaves", "length_ang": 2.785, "bond_order": 0.49, "charge": -0.21}, {"atoms": "Si2–O1", "group": "OH", "length_ang": 1.674, "bond_order": 0.71, "charge": -0.91, "hydrogen_bonds_accepted": 0, "angle_from_the_leaving_atom": 90}, {"atoms": "Si2–O3", "group": "OH", "length_ang": 1.682, "bond_order": 0.68, "charge": -0.88, "hydrogen_bonds_accepted": 1, "angle_from_the_leaving_atom": 89}, {"atoms": "Si2–O5", "group": "O(N)", "length_ang": 1.728, "bond_order": 0.59, "charge": -0.68, "hydrogen_bonds_accepted": 0, "angle_from_the_leaving_atom": 170}, {"atoms": "Si2–H11", "group": "H", "length_ang": 1.481, "bond_order": 0.81, "charge": -0.22, "angle_from_the_leaving_atom": 81}]}, {"point": "intermediate 2", "what": "an intermediate with the bond broken and a new group on the centre", "molecules": "SiH₅NO₃ + GeH₃⁻ + 3 H₂O", "free_energy_at_25_C_kJ_per_mol": {"ωB97M-V": -40.1, "PBE0-D3(BJ)": -33.0, "r²SCAN-D4": -39.9, "LC-ωPBE-D3(BJ)": -14.3, "ωB97M-V in C-PCM": -52.3}, "energy_without_thermal_terms_by_ωB97M-V_kJ_per_mol": -113.0, "centre": "Si2", "centre's_charge": 1.66, "centre's_neighbours": [{"atoms": "Si2–Ge4", "group": "GeH₃, which leaves", "length_ang": 4.341, "bond_order": 0, "charge": -0.38}, {"atoms": "Si2–O1", "group": "OH", "length_ang": 1.639, "bond_order": 0.75, "charge": -0.91, "hydrogen_bonds_accepted": 1, "angle_from_the_leaving_atom": 41}, {"atoms": "Si2–O3", "group": "OH", "length_ang": 1.628, "bond_order": 0.8, "charge": -0.94, "hydrogen_bonds_accepted": 0, "angle_from_the_leaving_atom": 121}, {"atoms": "Si2–O5", "group": "O(N)", "length_ang": 1.669, "bond_order": 0.69, "charge": -0.66, "hydrogen_bonds_accepted": 0, "angle_from_the_leaving_atom": 71}, {"atoms": "Si2–H11", "group": "H", "length_ang": 1.47, "bond_order": 0.85, "charge": -0.21, "angle_from_the_leaving_atom": 128}]}, {"point": "saddle 3", "what": "Between the two ends of its descents, H10 moves from O1 to Ge4.", "unstable_mode_per_cm": "1378i", "that_mode_mostly_changes": ["O1–H10", "Ge4–H10"], "free_energy_at_25_C_kJ_per_mol": {"ωB97M-V": -24.8, "PBE0-D3(BJ)": -23.1, "r²SCAN-D4": -36.3, "LC-ωPBE-D3(BJ)": -7.3, "ωB97M-V in C-PCM": -35.4}, "energy_without_thermal_terms_by_ωB97M-V_kJ_per_mol": -89.4, "centre": "Si2", "centre's_charge": 1.63, "centre's_neighbours": [{"atoms": "Si2–Ge4", "group": "GeH₃, which leaves", "length_ang": 4.188, "bond_order": 0, "charge": -0.1}, {"atoms": "Si2–O1", "group": "OH", "length_ang": 1.61, "bond_order": 0.87, "charge": -1.0, "hydrogen_bonds_accepted": 1, "angle_from_the_leaving_atom": 38}, {"atoms": "Si2–O3", "group": "OH", "length_ang": 1.644, "bond_order": 0.77, "charge": -0.95, "hydrogen_bonds_accepted": 0, "angle_from_the_leaving_atom": 123}, {"atoms": "Si2–O5", "group": "O(N)", "length_ang": 1.684, "bond_order": 0.66, "charge": -0.67, "hydrogen_bonds_accepted": 0, "angle_from_the_leaving_atom": 74}, {"atoms": "Si2–H11", "group": "H", "length_ang": 1.477, "bond_order": 0.84, "charge": -0.23, "angle_from_the_leaving_atom": 129}], "other_changing_bonds": [{"atoms": "O1–H10", "length_ang": 1.269, "bond_order": 0.36}, {"atoms": "Ge4–H10", "length_ang": 1.822, "bond_order": 0.57}]}, {"point": "the products' complex", "molecules": "SiH₄NO₃⁻ + GeH₄ + 3 H₂O", "free_energy_at_25_C_kJ_per_mol": {"ωB97M-V": -103.3, "PBE0-D3(BJ)": -86.1, "r²SCAN-D4": -99.0, "LC-ωPBE-D3(BJ)": -90.0, "ωB97M-V in C-PCM": -97.6}, "energy_without_thermal_terms_by_ωB97M-V_kJ_per_mol": -170.4, "centre": "Si2", "centre's_charge": 1.6, "centre's_neighbours": [{"atoms": "Si2–Ge4", "group": "GeH₄, which leaves", "length_ang": 5.782, "bond_order": 0, "charge": 0.39}, {"atoms": "Si2–O1", "group": "O", "length_ang": 1.587, "bond_order": 0.98, "charge": -1.1, "hydrogen_bonds_accepted": 2}, {"atoms": "Si2–O3", "group": "OH", "length_ang": 1.663, "bond_order": 0.73, "charge": -0.94, "hydrogen_bonds_accepted": 0}, {"atoms": "Si2–O5", "group": "O(N)", "length_ang": 1.698, "bond_order": 0.64, "charge": -0.68, "hydrogen_bonds_accepted": 0}, {"atoms": "Si2–H11", "group": "H", "length_ang": 1.48, "bond_order": 0.84, "charge": -0.23}], "imaginary_modes_counted_as_real_per_cm": ["6i"]}], "barrier": {"at_25_C_kJ_per_mol": {"ωB97M-V": 41.5, "PBE0-D3(BJ)": 45.9, "r²SCAN-D4": 40.9, "LC-ωPBE-D3(BJ)": 45.5, "ωB97M-V in C-PCM": 41.0}, "range_over_the_methods_kJ_per_mol": 5.0, "that_range_as_percent_of_ωB97M-V's_barrier": 12, "by_ωB97M-V_it_runs": "from the reactants' complex to saddle 1", "its_parts_by_ωB97M-V_kJ_per_mol": {"energy_in_a_vacuum": 20.4, "the_continuum": 9.1, "zero_point_energy": 2.9, "thermal_enthalpy": -5.4, "minus_T_times_entropy": 14.6}, "the_same_rise_by_the_structures'_B3LYP-D4_kJ_per_mol": 56.7}, "rates": [{"celsius": 25, "barrier_by_ωB97M-V_kJ_per_mol": 41.5, "log10_of_the_rate_per_second_with_1_mol_per_L_of_etchant": {"ωB97M-V": 5.5, "PBE0-D3(BJ)": 4.8, "r²SCAN-D4": 5.6, "LC-ωPBE-D3(BJ)": 4.8, "ωB97M-V in C-PCM": 5.6}, "log10_of_the_dilute_rate_constant_from_the_separate_reactants_by_ωB97M-V_L_per_mol_s": 9.0}, {"celsius": 80, "barrier_by_ωB97M-V_kJ_per_mol": 43.5, "log10_of_the_rate_per_second_with_1_mol_per_L_of_etchant": {"ωB97M-V": 6.4, "PBE0-D3(BJ)": 5.8, "r²SCAN-D4": 6.5, "LC-ωPBE-D3(BJ)": 5.9, "ωB97M-V in C-PCM": 6.5}}], "net_reaction": {"about": "That bond's reaction with the neutral reagent, between separate molecules in the continuum with no explicit water, each at 1 mol/L but for water, which is pure. Against eight measured equilibria, ωB97M-V's net reactions are 28 kJ/mol (109%) too favourable for the four in which HF replaces a borate's OH, and 6 (47%) off on average for the rest.", "smiles": "NO + O[SiH](O)[GeH3] >> NO[SiH](O)O + [GeH4]", "free_energy_at_25_C_kJ_per_mol": {"ωB97M-V": -100.0, "PBE0-D3(BJ)": -82.7, "r²SCAN-D4": -97.4, "LC-ωPBE-D3(BJ)": -89.2, "CCSD(T)": -97.8, "ωB97M-V in C-PCM": -101.6}, "energy_without_thermal_terms_by_ωB97M-V_kJ_per_mol": -96.2}, "other_saddles_or_held_points": {"about": "These are the structures' own B3LYP-D4 energies, with no thermal terms, above the reactants' complex. None is on the paths above.", "list": [{"between": ["the products' complex", "an intermediate with the bond broken and a new group on the centre"], "is_a_saddle": true, "energy_kJ_per_mol": 32.8, "changing_bonds_ang": ["Ge–H 1.86", "N–H 1.35"]}, {"between": ["an intermediate with the bond broken and a new group on the centre", "an adduct"], "is_a_saddle": true, "energy_kJ_per_mol": 54.8, "changing_bonds_ang": ["Si–Ge 2.85"]}, {"between": ["the reactants' complex", "an adduct"], "is_a_saddle": true, "energy_kJ_per_mol": 66.7, "changing_bonds_ang": ["Si–O 2.44"]}]}, "starts_in_the_search": 9463, "series": ["Si–GeH₃, with H or OH on the centre, in which what changes is the number of OH groups on the centre", "SiH(OH)₂–GeH₃ with each etchant"], "structures_ang": {"the separate cluster": ["O -0.442 -1.701 1.087", "Si 0.398 -0.875 -0.080", "O 1.960 -0.558 0.377", "Ge -0.744 1.148 -0.652", "H -0.823 -1.207 1.831", "H 0.532 -1.844 -1.187", "H 2.138 0.203 0.952", "H -0.826 2.081 0.575", "H -0.011 1.902 -1.780", "H -2.182 0.850 -1.123"], "the reactants' complex": ["O 0.188 0.878 -0.590", "Si 0.787 1.292 0.846", "O 2.116 0.369 1.241", "Ge -0.894 0.969 2.538", "O 0.803 -1.604 -1.178", "N 1.660 -1.992 -0.103", "O -2.419 0.466 -0.847", "O 1.077 2.031 -2.811", "O -1.920 -2.293 -0.857", "H 0.573 -0.635 -0.991", "H 1.272 2.703 0.906", "H 2.050 -0.555 0.854", "H -2.209 1.734 2.239", "H -1.292 -0.524 2.664", "H -0.451 1.416 3.955", "H 2.474 -2.434 -0.540", "H 1.169 -2.735 0.404", "H -1.441 0.668 -0.735", "H -2.835 0.808 -0.041", "H 0.756 1.594 -1.969", "H 1.708 1.401 -3.188", "H -2.220 -1.357 -0.822", "H -0.950 -2.201 -0.972"], "saddle 1": ["O 0.325 0.959 2.170", "Si 1.679 0.730 1.222", "O 2.268 1.984 0.306", "Ge 2.048 -1.471 0.354", "O 0.140 0.638 -0.519", "N 0.636 1.374 -1.634", "O -2.046 1.461 0.655", "O -1.263 -1.390 -1.358", "O -3.461 -0.968 0.193", "H -0.544 1.058 1.728", "H 2.675 0.799 2.353", "H 1.809 2.004 -0.590", "H 0.833 -2.413 0.558", "H 3.251 -2.212 1.010", "H 2.338 -1.479 -1.169", "H -0.142 1.917 -2.023", "H 0.903 0.700 -2.361", "H -2.636 0.680 0.589", "H -1.267 1.218 0.069", "H -0.682 -0.625 -1.027", "H -0.767 -2.190 -1.129", "H -3.420 -1.555 0.963", "H -2.678 -1.220 -0.364"], "intermediate 1": ["O -0.961 1.975 1.794", "Si 0.362 1.145 1.120", "O 1.000 1.747 -0.352", "Ge 1.220 -0.899 2.104", "O -0.779 0.117 0.174", "N -1.700 0.747 -0.729", "O 0.005 -2.057 -1.194", "O 1.707 -0.088 -2.323", "O -2.732 -1.464 -2.042", "H -0.686 2.704 2.367", "H 1.390 1.948 1.958", "H 1.676 2.427 -0.217", "H 0.566 -2.284 1.830", "H 2.720 -1.083 1.728", "H 1.243 -0.765 3.655", "H -1.148 1.374 -1.325", "H -2.295 1.356 -0.158", "H 0.401 -2.699 -0.586", "H -0.273 -1.295 -0.612", "H 1.478 0.593 -1.649", "H 1.201 -0.873 -2.027", "H -1.940 -2.016 -1.915", "H -2.456 -0.609 -1.601"], "saddle 2": ["O -0.543 -1.852 1.004", "Si -0.109 -1.506 -0.576", "O 0.712 -0.065 -0.856", "Ge 2.339 -2.766 -0.155", "O -1.658 -0.909 -1.057", "N -2.211 0.196 -0.330", "O -0.062 2.467 -1.741", "O -0.468 3.685 0.770", "O -1.068 1.287 1.921", "H 0.188 -2.144 1.565", "H -0.189 -2.537 -1.636", "H -2.277 0.964 -1.006", "H 3.275 -2.739 -1.434", "H 2.171 -4.337 -0.027", "H 3.449 -2.551 0.957", "H 0.359 4.032 1.137", "H -3.178 -0.076 -0.127", "H 0.187 1.560 -1.461", "H -0.196 2.946 -0.894", "H -0.294 0.763 2.178", "H -0.632 2.837 1.259", "H -1.441 0.814 1.113", "H 1.646 -0.071 -0.604"], "intermediate 2": ["O -0.465 -1.563 0.339", "Si -1.566 -1.241 -0.832", "O -2.626 -0.122 -0.310", "Ge 2.693 -0.820 -0.102", "O -0.819 -0.799 -2.257", "N -0.087 0.439 -2.265", "O -1.720 1.593 1.526", "O 0.457 2.107 -0.062", "O -0.845 -0.648 2.933", "H 0.530 -1.437 0.174", "H -2.306 -2.446 -1.234", "H 0.222 1.500 -0.815", "H 2.917 0.665 0.469", "H 4.119 -1.361 0.372", "H 3.166 -0.451 -1.585", "H -0.512 0.985 -3.021", "H 0.849 0.182 -2.594", "H -2.335 0.551 0.374", "H -1.407 0.912 2.165", "H 1.280 1.726 0.292", "H -0.904 1.853 1.030", "H -0.668 -1.050 2.050", "H 0.026 -0.575 3.352"], "saddle 3": ["O -0.385 -1.533 0.328", "Si -1.503 -1.258 -0.798", "O -2.623 -0.153 -0.322", "Ge 2.592 -0.801 -0.051", "O -0.820 -0.780 -2.261", "N -0.109 0.470 -2.267", "O -1.762 1.574 1.586", "O 0.322 2.194 -0.100", "O -0.685 -0.657 2.846", "H 0.842 -1.266 0.147", "H -2.234 -2.465 -1.234", "H 0.144 1.543 -0.835", "H 2.979 0.634 0.480", "H 3.739 -1.655 0.611", "H 3.142 -0.694 -1.525", "H -0.548 1.016 -3.015", "H 0.829 0.236 -2.607", "H -2.365 0.501 0.384", "H -1.381 0.878 2.171", "H 1.160 1.895 0.286", "H -0.991 1.880 1.048", "H -0.552 -1.031 1.931", "H 0.209 -0.528 3.197"], "the products' complex": ["O 1.906 0.430 1.119", "Si 2.591 0.346 -0.310", "O 2.396 1.714 -1.235", "Ge -3.050 -0.790 0.253", "O 2.015 -0.973 -1.209", "N 0.592 -0.959 -1.442", "O 0.638 -1.754 1.959", "O -0.300 1.848 1.396", "O -0.423 1.693 -1.393", "H 0.548 1.305 1.327", "H 4.047 0.079 -0.318", "H -3.320 0.600 -0.345", "H -2.254 -1.643 -0.747", "H -4.388 -1.485 0.567", "H -2.247 -0.640 1.558", "H 0.190 -1.596 -0.746", "H 0.479 -1.425 -2.346", "H -0.297 -1.571 1.785", "H 1.118 -0.934 1.637", "H 1.453 1.957 -1.380", "H -0.960 1.235 1.752", "H -0.200 0.728 -1.459", "H -0.534 1.835 -0.425"]}, "run_times": ["search by a learned potential (OrbMol-v2) plus a model of solvation, 2 runs (13 to 23 atoms): 217 to 1,201 s each on 16 vCPUs (AMD EPYC).", "convergence of saddles, with the descents to their ends, by B3LYP-D4 in C-PCM water, in PySCF, 6 runs (23 atoms): 399 to 799 s each on 8 vCPUs (AMD EPYC, Intel Xeon).", "relaxation of the lowest candidates by B3LYP-D4 in C-PCM water, in PySCF, 4 runs (23 atoms): 327 to 428 s each on 8 vCPUs (AMD EPYC, Intel Xeon).", "vibrations by B3LYP-D4 in C-PCM water, in PySCF, 7 runs (23 atoms): 389 to 780 s each on 16 vCPUs (AMD EPYC, Intel Xeon).", "def2-TZVPD single points in PySCF, in four functionals in SMD water, and in ωB97M-V also in C-PCM and a vacuum, 14 runs (5 to 23 atoms): 25 to 1,206 s each on 4 vCPUs (AMD EPYC, Intel Xeon).", "search by a learned potential (OrbMol-v2) plus a model of solvation, 4 runs (5 to 10 atoms): 15 to 215 s each on 4 vCPUs (AMD EPYC).", "relaxation of the lowest candidates by B3LYP-D4 in C-PCM water, in PySCF, 5 runs (5 to 13 atoms): 22 to 147 s each on 4 vCPUs (AMD EPYC).", "vibrations by B3LYP-D4 in C-PCM water, in PySCF, 5 runs (5 to 13 atoms): 15 to 181 s each on 4 vCPUs (AMD EPYC)."]}